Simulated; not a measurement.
{"formula": "Rb2NaScSb2", "space_group": "Ibam", "property": "relaxed structure and formation energy", "method": {"name": "r²SCAN+rVV10", "program": "dft"}, "notes": ["A learned potential took the relaxation's first steps, and DFT finished it. No distortion of lower symmetry was looked for, except any that an order of spins or orbitals brings, so the crystal may be unstable against one.", "The values with spin–orbit coupling rest on a further run, with no atom moved. All the others leave it out.", "The hull is built from a list of measured and predicted phases of these elements, in the same method. Most of those were relaxed by a learned potential and then loosely by DFT, which in a few left the potential's cell as it was.", "In our tests the cohesive energies of 22 transition metals missed by 0.4 eV per atom on average, and a compound carries its elements' errors in proportion.", "The formation energy is relative to bcc Rb, bcc Na, hcp Sc (ferromagnetic in r²SCAN+rVV10, unlike the real metal; the moments lower that metal by about 40 meV per Sc atom) and rhombohedral Sb.", "Our list of phases has no other structure of this formula, so none was compared.", "The gap in r²SCAN+rVV10 is typically 20 to 30% too narrow, by our tests."], "values": {"formation_energy_eV_per_atom": -0.822, "energy_above_hull_meV_per_atom": 0, "cohesive_energy_eV_per_atom": 2.92, "band_gap_eV": 1.27, "gap_is_direct": false, "least_direct_gap_eV": 1.32, "density_g_per_cm3": 3.68, "volume_Å3_per_atom": 36.29, "magnetic_order": "none", "formation_energy_with_spin_orbit_eV_per_atom": -0.822, "band_gap_with_spin_orbit_eV": 1.25, "least_direct_gap_with_spin_orbit_eV": 1.31, "dimensions_of_bonding": 3, "is_polar": false, "nearest_neighbours_Å": {"Sc–Sb": 2.88, "Na–Sb": 3.17, "Rb–Sb": 3.74}, "neighbours": {"Rb": "5 Sb at 3.74 to 3.92 Å, 2 Na at 3.79 Å, 2 Sc at 3.99 Å and 4 Rb (2 at 4.37 and 2 at 4.39 Å) [1 more Sb at 4.52 Å]", "Na": "4 Sb at 3.17 Å, 2 Na at 3.61 Å, 2 Sc at 3.66 Å and 4 Rb at 3.79 Å", "Sc": "4 Sb at 2.88 Å, 2 Sc at 3.61 Å, 2 Na at 3.66 Å and 4 Rb at 3.99 Å", "Sb": "2 Sc at 2.88 Å (78° apart), 2 Na at 3.17 Å and 5 Rb at 3.74 to 3.92 Å [1 more Rb at 4.52 Å]"}, "lowest_mixture_of_other_formulas": [{"formula": "Rb3ScSb2", "space_group": "Ibam", "share_of_atoms": 0.667, "formation_energy_eV_per_atom": -0.755, "structure_is_by_analogy": true}, {"formula": "Na3Sb", "space_group": "P6_3/mmc", "share_of_atoms": 0.222, "formation_energy_eV_per_atom": -0.56, "structure_is_from": "the Materials Project"}, {"formula": "ScSb", "space_group": "Fm-3m", "share_of_atoms": 0.111, "formation_energy_eV_per_atom": -1.13, "structure_is_from": "the Materials Project"}], "energy_above_that_mixture_meV_per_atom": -68}, "structure": {"cell": {"a": 7.317, "b": 16.482, "c": 7.222}, "sites": [["Rb", "8j", 0.2208, 0.1766, 0], ["Na", "4a", 0, 0, 0.25], ["Sc", "4b", 0.5, 0, 0.25], ["Sb", "8j", 0.2167, 0.4038, 0]], "relaxed_in": "r²SCAN+rVV10", "before_relaxation": {"source": "a calculated one from the Alexandria database", "space_group": "Ibam", "cell": {"a": 7.396, "b": 16.766, "c": 7.294}, "sites": [["Rb", "8j", 0.2224, 0.1761, 0], ["Na", "4a", 0, 0, 0.25], ["Sc", "4b", 0.5, 0, 0.25], ["Sb", "8j", 0.2145, 0.4041, 0]]}}, "notes_on_the_results": {"notes": ["The relaxed crystal is itself among the listed phases, one from Alexandria.", "No moments survive from a start with parallel spins.", "The band gap is indirect, from a point near k = (0.5, 0, 0) to the zone-boundary point k = (0, 1, 0). The least direct gap lies at a point near k = (0.52, 0, 0). Here k is in the reciprocal axes of the conventional cell."], "on_the_method": {"known_error": "On compounds with a large volume per atom in our tests, it missed measured formation enthalpies by 0.06 eV per atom and volumes by 1.7% on average. Its competing phases and elements may have used any of our builds. Put on one zero, their energies agreed within 0.13 meV per atom in nine of ten, but about one magnetic run in fifty ended in another state."}}, "run_times": {"relaxation_and_ground_state": ["The learned potential PET-MAD, first guess at the structure, which DFT may not use (12 atoms): 14 s on 4 vCPUs (AMD EPYC).", "r²SCAN+rVV10 single point, 2 runs (12 atoms): 10 s (16 k-points) and 26 s (24 k-points, spin-polarised) on 4 vCPUs (Intel Xeon).", "r²SCAN+rVV10 relaxation (12 atoms, 24 k-points, 6 steps): 34 s on 4 vCPUs (Intel Xeon).", "r²SCAN+rVV10 relaxation (12 atoms, 96 k-points, 2 steps): 11 s on 16 vCPUs (Intel Xeon).", "r²SCAN+rVV10 single point with band energies (12 atoms, 24 k-points, bands at 30 k-points): 9 s on 16 vCPUs (Intel Xeon).", "r²SCAN+rVV10 single point with band energies (12 atoms, 24 k-points, bands at 12 k-points): 20 s on 4 vCPUs (Intel Xeon).", "r²SCAN+rVV10+SOC single point with band energies (12 atoms, 16 k-points, bands at 12 k-points): 24 s on 16 vCPUs (Intel Xeon).", "Together these used 19 vCPU-minutes."]}}